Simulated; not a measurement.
{"property": "binding energies and charge levels of a defect pair", "host": "monoclinic ZrO₂", "formula": "ZrO2", "space_group": "P2_1/c", "defect": "Mg on a site of Zr next to Ti on a site of Zr", "symbol": "Mg_Zr–Ti_Zr", "method": "The defects' values and the gaps are calculated by DFT, and not measured. The main ones are the hybrid HSE06's, with PBE0's and r²SCAN's beside them where those were obtained. The program is the DFT code, a plane-wave PAW code, at 420 eV, with one mean-value k-point in each supercell. In every functional the cell is held at r²SCAN's lattice, and the host's sites and the distances between them are r²SCAN's. At each charge r²SCAN relaxed many starts in the small cell (sites, bonds made or broken, spins and random moves), and the best of those in the main cell. HSE06 then relaxed the best few at the charges that might be stable, with further starts where a carrier might settle on one atom. PBE0, whose gap is wider, relaxed HSE06's lowest states again. Charged cells have Kumagai and Oba's correction (Phys. Rev. B 89, 195205), by our own code, with the static permittivity. Band edges are the perfect crystal's in the same functional, a hybrid's from a coarse mesh plus r²SCAN's change to a fine one, and they aren't shifted to the measured gap. As a check of the size, r²SCAN's lowest structures were relaxed again in the large cell. There is no spin–orbit coupling, dispersion term or vibrational energy. Each run's spin is collinear and fixed. Open shells with no net spin were tried only on dangling bonds in a covalent crystal, or where some moments had turned over by themselves. Holes on separate anions were mostly tried only with parallel spins, so their net spin is undecided.", "known_error": "Against 60 measured levels of pairs, most of them in Si and none a deep one in an oxide, this method's HSE06 missed by 0.09 eV on average and by at most 0.42, so close levels or spins may be in the wrong order, and 14 of the 60 came out metastable or at or beyond a band's edge. Against 18 measured binding energies HSE06 missed by 0.21 eV on average and by at most 0.74, nearly always binding too strongly. Other functionals' values weren't checked against measurements. Levels in wide-gap oxides and nitrides are probably less sure, since they move with the share of exact exchange. The large cell moved about 95% of r²SCAN's levels and bindings by 0.09 eV or less, though it tends to move a layered host's further. Searching 61 defects again, with three times the random moves, found a lower state in HSE06 for 5 of them, by 0.2 to 0.5 eV, and at 7 of 183 stable charges.", "definitions": "The two parts are nearest neighbours of their kinds of site, and an interstitial lies beside its partner or on an atom beside it. A binding energy is the separate parts' energy less the pair's, so it's positive where they attract. At a fixed charge the parts share it in the cheapest way that their counted states allow, which may leave a hole (h⁺) or an electron (e⁻) to the crystal. At a given Fermi level each has its own stable charge, and electrons come and go at that level. A neutral defect is the lowest of its neutral state and its charged ones with their carriers given to the crystal, at the band's edge or self-trapped. Each charge has the lowest sites, shape and spin that were found for it, so a level may join states on unlike sites. Levels are thermodynamic. Stable charges, structures and unlabelled values are HSE06's. A level at or just beyond an edge is of a localised state, and may lie inside the real gap, above all where HSE06's is too narrow. Another functional's values are for the same charges, from its own valence band, and may lie outside its own gap. They're left out where no such state was obtained in it, or its lowest isn't counted. A state isn't counted if a carrier has over 30% of its weight spread on the far half of the atoms, so shallow, hydrogen-like levels are missing, and such a donor or acceptor shows as charged across the gap. Nor is one in which the host breaks down at an extreme charge, by joining its anions with more holes than the parts bring or by further atoms leaving their sites, though most that have a milder charge's shape do count, as do most pairs with v_O at +2. Such states weren't searched in full. A state's energy is its cell's less the perfect cell's, with its electrons exchanged at the valence band's top and no reservoir for its atoms. Its nearest atoms are in Å from its middle. An atom's moment is the spin in its share of the cell, which can be a neighbour's dangling bond's. A small v is a vacancy.", "notes_with_values_in_HSE06_unless_they_name_another_method": ["Some of these results are doubtful; see the notes after them."], "band_gap_eV": {"HSE06": 5.21, "PBE0": 5.97, "r2SCAN": 4.16}, "binding_energies": {"at_fixed_charge": [{"reaction": "Mg_Zr(+1) + Ti_Zr(+1) → Mg_Zr–Ti_Zr(+2)", "doubt": "Undecided, since in HSE06 it would move by +0.4 eV with the rearranged states that aren't counted.", "binding_eV": {"HSE06": -0.22, "PBE0": -0.22}}, {"reaction": "Mg_Zr(+1) + Ti_Zr(0) → Mg_Zr–Ti_Zr(+1)", "doubt": "Undecided, since in HSE06 it would move by +0.7 eV with the rearranged states that aren't counted.", "binding_eV": {"HSE06": -0.09, "PBE0": -0.09}}, {"reaction": "Mg_Zr(0) + Ti_Zr(0) → Mg_Zr–Ti_Zr(0)", "binding_eV": {"HSE06": 0.22, "PBE0": 0.22, "r2SCAN": 0.19, "r2SCAN_in_the_large_cell": 0.19}}, {"reaction": "Mg_Zr(-2) + Ti_Zr(0) → Mg_Zr–Ti_Zr(-2)", "binding_eV": {"HSE06": 0.23, "PBE0": 0.23, "r2SCAN": 0.21, "r2SCAN_in_the_large_cell": 0.2}}, {"reaction": "Mg_Zr(-2) + Ti_Zr(-1) → Mg_Zr–Ti_Zr(-3)", "binding_eV": {"HSE06": -0.31, "PBE0": -0.32, "r2SCAN": -0.3, "r2SCAN_in_the_large_cell": -0.32}}], "by_fermi_level_in_HSE06": [{"fermi_level": "the host's own trapped hole's", "reaction": "Mg_Zr(+2) + Ti_Zr(+2) + 2 e⁻ → Mg_Zr–Ti_Zr(+2)", "doubt": "Undecided, since in HSE06 it would move by -0.9 eV with the rearranged states that aren't counted.", "binding_eV": {"HSE06": -0.33}}, {"fermi_level": "mid-gap", "reaction": "Mg_Zr(-2) + Ti_Zr(0) → Mg_Zr–Ti_Zr(-2)", "binding_eV": {"HSE06": 0.23}}, {"fermi_level": "the conduction band's bottom", "reaction": "Mg_Zr(-2) + Ti_Zr(-2) → Mg_Zr–Ti_Zr(-3) + e⁻", "binding_eV": {"HSE06": -0.42}}], "between_neutral_defects_in_HSE06": {"binding_eV": {"HSE06": 0.22}, "with_their_carriers_in_the_crystal": []}, "further_apart_in_r2SCAN": {"charge": -2, "about": "Some pairings beyond nearest neighbours, on the nearest pair's kinds of site, each relaxed once at its spin, with no search. A negative energy means that it's bound more strongly.", "pairings": [{"sites_apart_Å": 4.56, "energy_above_the_nearest_pair_eV": {"r2SCAN": 0.17}}]}}, "stable_charges_in_HSE06": [2, 1, 0, -2, -3], "charge_transition_levels": [{"transition": "(+2/+1)", "above_valence_band_eV": {"HSE06": 0.26, "PBE0": 0.64}, "below_conduction_band_in_HSE06_eV": 4.95}, {"transition": "(+1/0)", "above_valence_band_eV": {"HSE06": 0.36, "PBE0": 0.74}, "below_conduction_band_in_HSE06_eV": 4.85}, {"transition": "(0/-2)", "above_valence_band_eV": {"HSE06": 1.35, "PBE0": 1.73, "r2SCAN": 0.55, "r2SCAN_in_the_large_cell": 0.56}, "below_conduction_band_in_HSE06_eV": 3.86}, {"transition": "(-2/-3)", "above_valence_band_eV": {"HSE06": 4.25, "PBE0": 4.64, "r2SCAN": 3.87, "r2SCAN_in_the_large_cell": 3.87}, "below_conduction_band_in_HSE06_eV": 0.95}], "levels_of_metastable_charges_between": [{"transition": "(0/-1)", "above_valence_band_eV": {"HSE06": 1.7, "r2SCAN": 0.76}, "below_conduction_band_in_HSE06_eV": 3.51}, {"transition": "(-1/-2)", "above_valence_band_eV": {"HSE06": 1.0, "r2SCAN": 0.35}, "below_conduction_band_in_HSE06_eV": 4.2}], "parts_alone": {"Mg_Zr": {"stable_charges_in_HSE06": [2, 1, 0, -2], "charge_transition_levels": [{"transition": "(+2/+1)", "above_valence_band_eV": {"HSE06": 0.23, "PBE0": 0.61}, "below_conduction_band_in_HSE06_eV": 4.98}, {"transition": "(+1/0)", "above_valence_band_eV": {"HSE06": 0.66, "PBE0": 1.04}, "below_conduction_band_in_HSE06_eV": 4.55}, {"transition": "(0/-2)", "above_valence_band_eV": {"HSE06": 1.36, "PBE0": 1.74, "r2SCAN": 0.57, "r2SCAN_in_the_large_cell": 0.57}, "below_conduction_band_in_HSE06_eV": 3.85}], "levels_of_metastable_charges_between": [{"transition": "(0/-1)", "above_valence_band_eV": {"HSE06": 1.71, "PBE0": 2.09, "r2SCAN": 0.77, "r2SCAN_in_the_large_cell": 0.79}, "below_conduction_band_in_HSE06_eV": 3.5}, {"transition": "(-1/-2)", "above_valence_band_eV": {"HSE06": 1.0, "PBE0": 1.39, "r2SCAN": 0.36, "r2SCAN_in_the_large_cell": 0.35}, "below_conduction_band_in_HSE06_eV": 4.2}]}, "Ti_Zr": {"stable_charges_in_HSE06": [2, 1, 0, -1, -2], "charge_transition_levels": [{"transition": "(+2/+1)", "above_valence_band_eV": {"HSE06": 0.23, "PBE0": 0.61}, "below_conduction_band_in_HSE06_eV": 4.98}, {"transition": "(+1/0)", "above_valence_band_eV": {"HSE06": 0.39, "PBE0": 0.78, "r2SCAN": -0.24}, "below_conduction_band_in_HSE06_eV": 4.82}, {"transition": "(0/-1)", "above_valence_band_eV": {"HSE06": 3.71, "PBE0": 4.09, "r2SCAN": 3.35, "r2SCAN_in_the_large_cell": 3.35}, "below_conduction_band_in_HSE06_eV": 1.5}, {"transition": "(-1/-2)", "above_valence_band_eV": {"HSE06": 5.11, "PBE0": 5.51, "r2SCAN": 4.25, "r2SCAN_in_the_large_cell": 4.25}, "below_conduction_band_in_HSE06_eV": 0.1}]}}, "states": [{"method": "HSE06", "charge": 2, "stable_for_fermi_levels_eV": [0.0, 0.26], "net_spin_μB": 2, "structure": "One Ti lies on a 7-fold site of Zr, with 6 O at 1.79 to 2.28 Å. One Mg lies 0.35 Å from a 7-fold site of Zr, with 7 O at 2.03 to 2.51 Å. Those two atoms are 3.64 Å apart. Of the host's other atoms, these have drawn together: O–O from 2.80 to 1.46 Å. Of the host's other atoms, these have drawn apart: Zr–O from 2.16 to 3.11 Å. Its largest moments, in μB, are 0.83 on O and 0.82 on O.", "energy_eV": {"HSE06": 3957.31}, "of_which_Kumagai_Oba_correction_eV": -0.169, "nearest_atoms": ["Ti -1.36 1.17 0.29", "Mg 1.36 -1.17 -0.29", "O -0.54 -0.16 -0.59", "O 0.13 2.25 0.51", "O -0.76 0.48 2.04", "O 2.08 0.03 1.18", "O 0.19 -2.85 -0.35", "O -2.21 2.41 -1.15", "O 2.50 0.10 -1.50", "O -3.03 0.05 1.10", "O 0.30 -2.46 -1.75", "O -2.64 2.68 1.43", "O 2.90 -2.60 -1.31", "O 2.42 -2.63 1.46", "O -2.91 -0.16 -1.68", "O -4.66 -2.23 -2.14", "O 4.90 -5.54 -0.58"], "next_state_found": {"method": "HSE06", "higher_by_eV": {"HSE06": 0.15}, "net_spin_μB": 2, "structure": "One Ti lies 0.34 Å from a 7-fold site of Zr, with 7 O at 1.83 to 2.66 Å. One Mg lies on a 7-fold site of Zr, with 7 O at 2.05 to 2.43 Å. Those two atoms are 3.26 Å apart. Of the host's other atoms, these have drawn together: O–O from 2.80 to 1.45 Å. Of the host's other atoms, these have drawn apart: O–Zr from 2.16 to 3.12 Å. Its largest moments, in μB, are 0.87 on O and 0.85 on O."}}, {"method": "HSE06", "charge": 1, "stable_for_fermi_levels_eV": [0.26, 0.36], "net_spin_μB": 1, "structure": "One Ti lies on a 7-fold site of Zr, with 7 O at 1.79 to 2.61 Å. One Mg lies 0.33 Å from a 7-fold site of Zr, with 7 O at 2.03 to 2.49 Å. Those two atoms are 3.64 Å apart. Of the host's other atoms, these have drawn together: O–O from 2.80 to 1.46 Å. Of the host's other atoms, these have drawn apart: Zr–O from 2.16 to 3.10 Å. Its largest moments, in μB, are 0.82 on O.", "energy_eV": {"HSE06": 3957.568}, "of_which_Kumagai_Oba_correction_eV": -0.141, "nearest_atoms": ["Ti -1.38 1.15 0.27", "Mg 1.38 -1.15 -0.27", "O -0.46 -0.14 -0.56", "O 0.11 2.28 0.53", "O -0.77 0.50 2.03", "O 2.08 0.06 1.20", "O 0.21 -2.84 -0.33", "O 2.50 0.13 -1.48", "O -2.20 2.51 -1.13", "O -3.03 0.07 1.12", "O 0.32 -2.43 -1.73", "O 2.90 -2.57 -1.28", "O -2.66 2.72 1.46", "O 2.42 -2.59 1.48", "O -2.81 -0.02 -1.57", "O 4.89 -5.50 -0.55"], "next_state_found": {"method": "HSE06", "higher_by_eV": {"HSE06": 0.27}, "net_spin_μB": 1, "structure": "One Ti lies 0.31 Å from a 7-fold site of Zr, with 7 O at 1.89 to 2.26 Å. One Mg lies on a 7-fold site of Zr, with 7 O at 2.03 to 2.61 Å. Those two atoms are 3.76 Å apart. Of the host's other atoms, these have drawn together: O–O from 2.80 to 1.43 Å. Of the host's other atoms, these have drawn apart: O–Zr from 2.16 to 3.10 Å. Its largest moments, in μB, are 0.86 on O."}}, {"method": "HSE06", "charge": 0, "stable_for_fermi_levels_eV": [0.36, 1.35], "net_spin_μB": 0, "structure": "One Ti lies on a 7-fold site of Zr, with 7 O at 1.78 to 2.57 Å. One Mg lies on a 7-fold site of Zr, with 7 O at 2.03 to 2.39 Å. Those two atoms are 3.70 Å apart. Of the host's other atoms, these have drawn together: O–O from 2.80 to 1.46 Å. Of the host's other atoms, these have drawn apart: Zr–O from 2.16 to 3.07 Å.", "energy_eV": {"HSE06": 3957.925}, "of_which_Kumagai_Oba_correction_eV": 0, "nearest_atoms": ["Ti -1.41 1.17 0.25", "Mg 1.41 -1.17 -0.25", "O -0.48 -0.11 -0.56", "O 0.08 2.31 0.51", "O -0.80 0.54 2.02", "O 2.06 0.11 1.19", "O 0.18 -2.80 -0.34", "O 2.48 0.15 -1.49", "O -2.23 2.56 -1.14", "O -3.06 0.11 1.11", "O 0.29 -2.39 -1.73", "O 2.90 -2.56 -1.30", "O -2.69 2.77 1.45", "O 2.40 -2.54 1.45", "O -2.83 0.04 -1.57"], "next_state_found": {"method": "HSE06", "higher_by_eV": {"HSE06": 0.1}, "net_spin_μB": 0, "structure": "One O lies between the sites, with 1 O at 1.44 Å, 1 Ti at 2.01 Å and 2 Zr at 2.41 to 2.85 Å. One Ti lies on a 7-fold site of Zr, with 7 O at 1.78 to 2.26 Å. One Mg lies on a 7-fold site of Zr, with 7 O at 2.08 to 2.40 Å. A 3-fold site of O is empty, 1.02 Å from the O, 2.27 Å from the Ti and 3.73 Å from the Mg."}}, {"method": "HSE06", "charge": -1, "stable_for_fermi_levels_eV": null, "net_spin_μB": 1, "structure": "One Mg lies on a 7-fold site of Zr, with 7 O at 2.09 to 2.63 Å. One Ti lies on a 7-fold site of Zr, with 7 O at 1.77 to 2.51 Å. Those two atoms are 3.67 Å apart. Its largest moments, in μB, are 0.86 on O.", "energy_eV": {"HSE06": 3959.621}, "of_which_Kumagai_Oba_correction_eV": 0.262}, {"method": "HSE06", "charge": -2, "stable_for_fermi_levels_eV": [1.35, 4.25], "net_spin_μB": 0, "structure": "One Mg lies on a 7-fold site of Zr, with 7 O at 2.09 to 2.53 Å. One Ti lies on a 7-fold site of Zr, with 7 O at 1.77 to 2.44 Å. Those two atoms are 3.71 Å apart.", "energy_eV": {"HSE06": 3960.626}, "of_which_Kumagai_Oba_correction_eV": 0.684, "nearest_atoms": ["Mg 1.36 -1.24 -0.25", "Ti -1.36 1.24 0.25", "O -0.39 -0.05 -0.48", "O 0.16 2.40 0.53", "O -0.74 0.67 2.08", "O 0.24 -2.81 0.57", "O -2.97 0.24 1.16", "O 0.62 -1.97 -2.10", "O -2.13 2.69 -1.10", "O 2.12 0.18 1.23", "O 3.03 -2.44 -1.20", "O 2.57 0.30 -1.44", "O -2.68 0.19 -1.47", "O -2.62 2.91 1.50", "O 2.66 -2.44 1.55"], "next_state_found": {"method": "HSE06", "higher_by_eV": {"HSE06": 0.03}, "net_spin_μB": 0, "structure": "One Mg lies on a 7-fold site of Zr, with 7 O at 2.05 to 2.45 Å. One Ti lies on a 7-fold site of Zr, with 7 O at 1.79 to 2.59 Å. Those two atoms are 3.05 Å apart."}}, {"method": "HSE06", "charge": -3, "stable_for_fermi_levels_eV": [4.25, 5.21], "net_spin_μB": 1, "structure": "One Ti lies on a 7-fold site of Zr, with 7 O at 2.05 to 2.35 Å. One Mg lies on a 7-fold site of Zr, with 7 O at 2.03 to 2.55 Å. Those two atoms are 3.99 Å apart. Its largest moments, in μB, are 0.89 on Ti.", "energy_eV": {"HSE06": 3964.88}, "of_which_Kumagai_Oba_correction_eV": 1.264, "nearest_atoms": ["Ti -0.25 -1.49 1.30", "Mg 0.25 1.49 -1.30", "O 1.96 0.43 -1.06", "O 0.94 -2.96 0.50", "O 1.46 -0.38 1.57", "O 0.48 -2.15 3.13", "O 1.35 3.09 -2.13", "O -0.96 -0.09 -0.12", "O 0.97 2.26 0.57", "O -1.85 -2.61 2.26", "O -0.52 0.07 -2.81", "O -1.43 2.69 -0.37", "O -1.36 0.10 2.50", "O -1.42 -2.59 -0.42", "O -1.06 2.70 -3.12"], "next_state_found": {"method": "HSE06", "higher_by_eV": {"HSE06": 0.03}, "net_spin_μB": 1, "structure": "One Mg lies on a 7-fold site of Zr, with 7 O at 2.02 to 2.59 Å. One Ti lies on a 7-fold site of Zr, with 7 O at 1.97 to 2.40 Å. Those two atoms are 3.08 Å apart. Its largest moments, in μB, are 0.89 on Ti."}}, {"method": "HSE06", "charge": -4, "stable_for_fermi_levels_eV": null, "net_spin_μB": 2, "structure": "One Mg lies on a 7-fold site of Zr, with 7 O at 2.03 to 2.56 Å. One Ti lies on a 7-fold site of Zr, with 7 O at 2.14 to 2.36 Å. Those two atoms are 3.99 Å apart. Its largest moments, in μB, are 1.59 on Ti.", "energy_eV": {"HSE06": 3970.245}, "of_which_Kumagai_Oba_correction_eV": 1.97}], "search": {"charges_tried": [-6, -5, -4, -3, -2, -1, 0, 1, 2], "r2SCAN_relaxations_in_the_small_cell": 597, "r2SCAN_relaxations_in_the_main_cell": 70, "HSE06_relaxations": 53}, "host_crystal": {"lattice": "relaxed in r²SCAN", "primitive_cell_Å": ["5.1540 0.0000 -0.0098", "0.0000 5.2256 0.0000", "-0.8618 0.0000 5.2606"], "atoms_Å": ["Zr 0.9036 0.2201 1.5249", "Zr 3.3885 5.0055 3.7259", "Zr 3.8195 2.8328 1.0956", "Zr 0.4727 2.3927 4.1552", "O -0.1904 3.8812 2.7459", "O 4.4826 1.3444 2.5049", "O 4.0516 1.2684 5.1352", "O 0.2405 3.9572 0.1156", "O 1.6574 0.8734 3.4432", "O 2.6348 4.3522 1.8076", "O 2.2039 3.4861 4.4379", "O 2.0883 1.7394 0.8129"], "static_permittivity_in_r2SCAN_xx_yy_zz": [22.5, 21.0, 16.8], "supercells": {"small": {"atoms": 72, "nearest_image_Å": 9.6}, "main": {"atoms": 144, "nearest_image_Å": 12.5, "matrix": [[-1, -2, -1], [1, -2, 1], [-2, 1, 1]], "k_point": [0.23, -0.23, 0.208]}, "large": {"atoms": 288, "nearest_image_Å": 16}}}, "notes_on_the_results": {"notes_with_values_in_HSE06_unless_they_name_another_method": ["Mg_Zr–Ti_Zr(+2) has more bonds between the host's anions than at -2, so its further holes may be held by the rearranged host as much as by the defect.", "Mg_Zr–Ti_Zr(+1) has more bonds between the host's anions than at -2, so its further holes may be held by the rearranged host as much as by the defect.", "Mg_Zr–Ti_Zr(+1) has a state in which atoms of the host have joined or left their sites to take the further holes, which isn't counted. It would lie under the less positive charges for a Fermi level below 1.30 eV. The state that is given lies 0.94 eV above it.", "Mg_Zr–Ti_Zr(+2) has a state in which atoms of the host have joined or left their sites to take the further holes, which isn't counted. It would lie under the less positive charges for a Fermi level below 0.92 eV. The state that is given lies 1.22 eV above it.", "Mg_Zr(+2) has more bonds between the host's anions than at -2, so its further holes may be held by the rearranged host as much as by the defect.", "Mg_Zr(+1) has more bonds between the host's anions than at -2, so its further holes may be held by the rearranged host as much as by the defect.", "Mg_Zr(+1) has a state in which atoms of the host have joined or left their sites to take the further holes, which isn't counted. It would lie under the less positive charges for a Fermi level below 0.91 eV. The state that is given lies 0.25 eV above it.", "Mg_Zr(+2) has a state in which atoms of the host have joined or left their sites to take the further holes, which isn't counted. It would lie under the less positive charges for a Fermi level below 0.95 eV. The state that is given lies 1.01 eV above it.", "Ti_Zr(+2) has a state in which atoms of the host have joined or left their sites to take the further holes, which isn't counted. It would lie under the less positive charges for a Fermi level below 0.83 eV. The state that is given lies 1.04 eV above it.", "Ti_Zr(+3) has a state in which atoms of the host have joined or left their sites to take the further holes, which isn't counted. It would lie under the less positive charges for a Fermi level below 0.62 eV.", "In HSE06 the host traps a hole by itself, 0.17 eV from the band's edge, so a further one that a defect holds no more than 0.05 eV deeper isn't counted."]}, "run_times": ["search of many r²SCAN relaxations, four at a time, in the small cell, 12 runs (72 atoms): 747 to 1,879 s each on 16 vCPUs (AMD EPYC).", "r²SCAN relaxation, in the main cell, 72 runs: 39 to 401 s each on 8 vCPUs (AMD EPYC, Intel Xeon).", "HSE06 band edges, in the primitive cell (12 atoms): 15 s on 32 vCPUs (AMD EPYC).", "r²SCAN band edges, in the primitive cell, 2 runs (12 atoms): 4 to 33 s each on 32 vCPUs (AMD EPYC).", "HSE06 relaxation, in the main cell, 54 runs: 6 to 30 s each on one H100.", "r²SCAN relaxation, in the large cell, 7 runs: 4 to 12 s each on one H100.", "PBE0 relaxation, in the main cell, 7 runs: 5 to 14 s each on one H100.", "PBE0 band edges, in the primitive cell (12 atoms): 13 s on 32 vCPUs (AMD EPYC)."]}